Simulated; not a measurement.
{"series": "Au adatoms on W(110), with a pseudomorphic cap beneath them", "what_changes": "the cap", "about": "These values are gathered from the members' own records, and the series may have further members that aren't given here. A pair of members is compared in the methods that have both. The methods disagree on it if two put it in opposite orders, each by more than any stated margin, and it's otherwise too close to tell if one is within that margin. Signs are counted likewise. A percentage is null where the mean size is within the margin. Agreement between methods doesn't show that they're right.", "quantities": [{"quantity": "barrier for hopping, in the easiest direction, in eV", "methods_and_checks": [{"for": ["none"], "about": "Plane-wave PAW in the DFT code. Sites and paths were searched on a learned potential that was corrected to each member's first method, and were converged in every semilocal one, while any hybrid's values are single points. A barrier for hopping is the highest saddle on the lowest route that was found from the adatom's lowest site to a copy of it, less that site's energy. On flat faces, mostly of metals, r²SCAN+rVV10's barriers have a median error of 26% against 87 measurements, which misses our mark of 20%."}, {"for": ["1 Au layer"], "about": "Plane-wave PAW in the DFT code. Sites and paths were searched on a learned potential that was corrected to each member's first method, and were converged in every semilocal one, while any hybrid's values are single points. A barrier for hopping is the highest saddle on the lowest route that was found from the adatom's lowest site to a copy of it, less that site's energy. On flat faces, mostly of metals, r²SCAN+rVV10's barriers have a median error of 26% against 87 measurements, which misses our mark of 20%. No strained, capped, alloyed or partly covered metal was among them."}], "members": [{"member": "none", "r²SCAN+rVV10": 0.259, "PBEsol": 0.259, "RPBE": 0.188}, {"member": "1 Au layer", "r²SCAN+rVV10": 0.3, "PBEsol": 0.326, "RPBE": 0.211}], "agreement": {"margin": 0.02, "all methods": {"on_each_member's_sign": {"agree": 2, "disagree": 0}, "on_each_pair's_order": {"agree": 1, "disagree": 0}}, "PBEsol against r²SCAN+rVV10": {"on_each_member's_sign": {"agree": 2, "disagree": 0}, "on_each_pair's_order": {"agree": 1, "disagree": 0}, "mean_difference": 0.013, "mean_absolute_difference_as_percent_of_the_mean_size": 4.7, "mean_absolute_difference_in_changes_between_members_as_percent_of_their_mean_size": 63.4}, "RPBE against r²SCAN+rVV10": {"on_each_member's_sign": {"agree": 2, "disagree": 0}, "on_each_pair's_order": {"agree": 1, "disagree": 0}, "mean_difference": -0.08, "mean_absolute_difference_as_percent_of_the_mean_size": 28.6, "mean_absolute_difference_in_changes_between_members_as_percent_of_their_mean_size": 43.9}}}, {"quantity": "adsorption energy, in eV", "methods_and_checks": ["Plane-wave PAW in the DFT code. Sites and paths were searched on a learned potential that was corrected to each member's first method, and were converged in every semilocal one, while any hybrid's values are single points. An adsorption energy is from the clean slab and the free atom, and is negative where the atom binds. Against 26 measured adsorption energies of metal atoms, nearly all on metals, r²SCAN+rVV10's median error is 26% (0.53 eV; always guessing the measured median gives 15%), and it binds too strongly in 21. That misses our mark of 10%."], "members": [{"member": "none", "r²SCAN+rVV10": -4.223, "PBEsol": -4.143, "RPBE": -3.204}, {"member": "1 Au layer", "r²SCAN+rVV10": -3.308, "PBEsol": -3.182, "RPBE": -2.207}], "agreement": {"margin": 0.02, "all methods": {"on_each_member's_sign": {"agree": 2, "disagree": 0}, "on_each_pair's_order": {"agree": 1, "disagree": 0}}, "PBEsol against r²SCAN+rVV10": {"on_each_member's_sign": {"agree": 2, "disagree": 0}, "on_each_pair's_order": {"agree": 1, "disagree": 0}, "mean_difference": 0.103, "mean_absolute_difference_as_percent_of_the_mean_size": 2.7, "mean_absolute_difference_in_changes_between_members_as_percent_of_their_mean_size": 5.0}, "RPBE against r²SCAN+rVV10": {"on_each_member's_sign": {"agree": 2, "disagree": 0}, "on_each_pair's_order": {"agree": 1, "disagree": 0}, "mean_difference": 1.06, "mean_absolute_difference_as_percent_of_the_mean_size": 28.2, "mean_absolute_difference_in_changes_between_members_as_percent_of_their_mean_size": 9.0}}}]}